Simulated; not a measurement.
{"formula": "Cs2HfF6", "space_group": "P-3m1", "property": "the electronic and static permittivities, Born charges and optical vibrations at Γ", "method": {"name": "the dielectric response, starting from the crystal as relaxed in LDA", "program": "our DFT code", "run_in": "LDA", "as_run": ["Our DFT code calculated the response to a field and the vibrations at Γ by perturbation theory in LDA, for the relaxed crystal."], "by_quantity": ["birefringence: LDA, of the electrons alone, at long wavelengths; in size", "refractive index: LDA, of the electrons alone, at long wavelengths"], "in_general": "Perturbation theory gives the electronic permittivity and, except in most magnets, the Born charges. Where it can't take the ground state's functional, another stands in. Harmonic vibrations give the ions' part. Against measurements, r²SCAN's electronic permittivity was typically 5% off (HSE06's 2%), at worst 31% high or 66% low, and the top frequency 3%. Across 120 crystals, r²SCAN's static permittivity was typically 4% off below 20, and 21% above. Our DFT code gives the electrons' response and force constants. A repeat uses VASP. Our own scripts take slopes where runs give only forces or Berry phases, impose symmetry and sum rules, find the modes, and apply Gonze and Lee's formulas."}, "notes": ["Our DFT code calculated the response to a field and the vibrations at Γ by perturbation theory in LDA, for the relaxed crystal."], "structure": {"cell": {"a": 6.185, "c": 4.792}, "sites": [["Cs", "2d", "1/3", "2/3", 0.2987], ["Hf", "1a", 0, 0, 0], ["F", "6i", 0.1549, 0.8451, 0.7717]], "relaxed_in": "LDA", "starting_structure": "a measured one from the Crystallography Open Database"}, "values": {"electronic_permittivity": 2.49, "static_permittivity": 7.6, "refractive_index": 1.578, "birefringence": 0.028, "lowest_optical_vibration_at_Γ_in_cm⁻¹": 65, "highest_vibration_at_Γ_without_the_longitudinal_shift_in_cm⁻¹": 591, "highest_vibration_at_Γ_with_the_longitudinal_shift_in_cm⁻¹": 591}, "notes_on_the_results": {"notes": ["Electronic permittivity ε∞, with the ions held: 2.52 in the plane of a and b and 2.43 along c, with a mean of 2.49. Well below the gap and above the vibrations, the mean gives a refractive index of 1.578, and the birefringence is 0.028, with the lower index for a field along c.", "Born charges in e, as means over directions: Cs +1.43, Hf +4.45, F −1.22 (principal values −1.92, −0.93 and −0.80).", "Static permittivity, with the ions free and the cell held: 7.65 in the plane of a and b and 7.56 along c, with a mean of 7.62. Of the 5.13 that the ions add to the mean, 2.06 comes from the vibration at 89 cm⁻¹ (kinetic energy 52% Cs, 24% Hf and 24% F), 0.90 from that at 190 cm⁻¹ (72% F and 28% Hf) and 0.80 from that at 78 cm⁻¹ (52% Cs, 32% Hf and 16% F). The polar vibrations' mean frequency, weighted by what each adds and taken over inverse squares, is 106 cm⁻¹.", "Optical vibrations at Γ, without the longitudinal shift, in cm⁻¹: 65, 72 (×2), 77, 78*, 86 (×2), 89* (×2), 136* (×2), 151*, 153, 190* (×2), 229 (×2), 242, 476*, 481* (×2), 490 (×2), 591. Those marked * are infrared-active. The lowest one's kinetic energy is 100% Cs, and the highest one's 100% F. With the field that a long polar wave brings, the polar vibrations reach 545 cm⁻¹ at most, so the highest frequency is still the 591 of one that isn't polar."]}, "run_times": {"this_calculation": ["Our DFT code, LDA DFPT Γ-point phonons, permittivity and Born charges with their ground state (9 atoms, 80 k-points): 2.5 min on 4 vCPUs (Intel Xeon)."]}}